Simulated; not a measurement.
{"material": "amorphous Ge₃₈Sb₂₅Se₃₇", "nominal_atomic_percent": {"Ge": 38.0, "Sb": 25.0, "Se": 37.0}, "how_its_cells_were_made": "A learned potential (a NEP) cooled 6 melts of about 100 atoms (starting temperature 1200 K) at 0.7 K/ps, under 0.3 GPa, and another, PET-MAD, annealed them. VASP, in r²SCAN+rVV10 without spin, then relaxed each glass's atoms and volume at 0 K. The melts were cooled under a load, which was chosen to bring six trial glasses near their measured densities. So fast a quench leaves more disorder than a real glass has, and the composition may really crystallise or unmix.", "cell": "Number 3 of 6. One cell's values scatter about the glass's.", "atoms_in_the_cell": {"Ge": 37, "Sb": 24, "Se": 36}, "structure": {"method": "A learned potential's quench, last relaxed in r²SCAN+rVV10 by our DFT code.", "cubic_cell_side_angstrom": 13.948, "positions_angstrom": {"Ge": [[7.33, 11.37, 6.67], [3.18, 5.63, 4.7], [7.23, 1.39, 4.65], [7.05, 2.39, 6.91], [11.42, 9.99, 7.75], [10.3, 12.26, 10.4], [13.46, 10.94, 8.69], [10.4, 10.82, 1.12], [6.45, 9.69, 4.86], [8.26, 7.09, 2.45], [5.83, 12.05, 10.12], [2.3, 11.35, 3.72], [2.18, 2.9, 12.56], [8.58, 9.93, 13.35], [11.17, 9.41, 3.54], [7.12, 10.28, 9.03], [11.6, 8.29, 5.89], [12.29, 5.97, 9.92], [8.86, 10.23, 10.85], [10.52, 3.75, 6.68], [7.14, 1.83, 1.51], [5.76, 7.71, 6.18], [10.34, 0.42, 13.55], [12.01, 13.6, 6.46], [13.74, 9.49, 3.06], [12.37, 9.31, 11.58], [11.57, 1.86, 5.43], [3.4, 12.14, 9.91], [10.95, 6.86, 0.11], [3.55, 8.54, 1.33], [3.69, 6.27, 10.05], [0.16, 0.05, 2.89], [5.46, 0.71, 7.88], [4.43, 10.07, 3.19], [6.19, 10.44, 13.62], [12.42, 3.25, 12.51], [12.52, 4.76, 7.77]], "Sb": [[5.3, 0.59, 2.98], [9.96, 12.26, 7.69], [2.41, 11.73, 12.38], [8.99, 5.49, 5.23], [13.03, 4.58, 3.57], [3.2, 10.32, 7.98], [12.66, 1.19, 9.38], [0.99, 8.7, 8.7], [4.18, 13.72, 13.57], [3.56, 2.8, 2.85], [3.96, 9.27, 12.68], [13.87, 6.17, 5.92], [6.51, 4.18, 10.52], [0.39, 13.31, 7.73], [6.61, 5.08, 6.82], [3.01, 0.78, 9.2], [4.27, 4.39, 0.46], [0.92, 8.4, 11.55], [12.87, 11.84, 11.12], [0.87, 5.57, 11.0], [1.69, 5.27, 2.45], [10.52, 8.38, 9.85], [10.52, 0.65, 3.29], [5.24, 8.42, 8.77]], "Se": [[13.84, 2.25, 4.56], [2.03, 1.51, 0.68], [6.97, 0.14, 9.56], [9.21, 2.14, 7.97], [10.99, 4.1, 10.85], [9.84, 0.57, 11.27], [6.72, 3.53, 13.88], [8.35, 13.85, 0.8], [7.92, 5.76, 9.04], [4.16, 1.5, 11.52], [13.84, 4.94, 13.39], [8.59, 13.36, 4.52], [4.99, 6.66, 1.69], [8.51, 7.52, 13.78], [5.22, 4.48, 4.28], [3.47, 7.9, 5.35], [11.11, 2.54, 0.42], [4.35, 4.13, 9.01], [0.07, 2.87, 8.04], [9.42, 7.57, 6.68], [13.86, 1.42, 11.77], [8.22, 9.46, 3.27], [11.88, 12.69, 0.23], [2.11, 4.58, 6.49], [8.52, 2.91, 3.22], [5.36, 12.83, 6.32], [12.2, 12.63, 4.23], [1.24, 7.77, 1.67], [5.37, 6.13, 11.87], [0.88, 11.28, 1.74], [2.14, 13.61, 4.4], [0.86, 10.1, 5.16], [5.54, 11.64, 1.67], [12.01, 9.14, 0.05], [6.46, 12.51, 12.4], [10.89, 7.05, 2.66]]}}, "density": {"method": "The volume that VASP's r²SCAN+rVV10 gave after the learned potential's quench.", "known_error": "It was about 4% under the measured density in 32 chalcogenide glasses and films.", "g_per_cm3": 5.17}, "thermal_conductivity": {"method": "Calculated by the harmonic theory of Allen and Feldman, in r²SCAN+rVV10 without spin, by our plane-wave PAW DFT code. That relaxed the cell's atoms again at its volume, to 0.003 eV/Å, and found its force constants by perturbation theory, at 300 eV and Γ. They were interpolated to 4×4×4 wavevectors. The long-ranged forces of the Born charges are left out in this cell, where the filled and empty levels at that k-point, which may be a defect's, lie within 0.5 eV, and the levels there are smeared by 0.05 eV. A mode's diffusivity sums its couplings to the others by the heat flux, and we gave that sum's delta function a Gaussian's standard deviation of 0.41 meV, which is four spacings of the lower half of the modes. The modes have Bose–Einstein statistics, and the structure is frozen at every temperature. Anharmonicity, the long free paths of sound waves, any electrons' heat and a film's interfaces are left out.", "known_error": "It usually reads low, and it failed its check on changes. For about 35 chalcogenide glasses and films at room temperature, it gave a median of about 0.75 of the measured value, and 0.6 to 1.15 for eight in ten. Most bulk selenides read about 0.7, as did Ge₂Sb₂Te₅, the best-measured film, while one laboratory's films and two Te-rich glasses mostly read high. It followed the changes among bulk Ge–Ga–Se glasses, but among like tellurides it did worse than assuming none. Other temperatures are unchecked, and many such glasses soften or crystallise below 600 K.", "at_300_k_w_per_m_k": 0.175, "along_x_y_and_z_at_300_k_w_per_m_k": [0.169, 0.173, 0.181], "by_temperature_w_per_m_k": {"100 K": 0.159, "150 K": 0.168, "200 K": 0.172, "250 K": 0.174, "300 K": 0.175, "400 K": 0.176, "500 K": 0.176, "600 K": 0.176}}, "run_times": ["r²SCAN+rVV10 relaxation, perturbation theory and Allen–Feldman sums in our DFT code (97 atoms): 733 s on 16 vCPUs (AMD EPYC)."]}